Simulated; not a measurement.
{"step": "Si• + H₂ → Si–H + H", "site": "a dangling bond on Si, backed by three Si (a centre of the Pb family)", "place": "0.9 Å into the Si from interface 1, Si(001) under Si₄O₅N₂", "stack": "Si₄O₅N₂ on Si(001)", "series": ["a molecule that passivates one dangling bond and frees an H atom (at H119, a dangling bond on Si, backed by three Si (a centre of the Pb family)) in a stack of Si₄O₅N₂ on Si(001), by the molecule", "the step X• + H₂ → X–H + H (X is the site's own atom), at the dangling bonds in a stack of Si₄O₅N₂ on Si(001)"], "model": "The clean cell has 236 atoms and is 11.5 × 11.5 Å in the plane. It repeats 18 Å of Si and 11 Å of amorphous Si₄O₅N₂, with no vacuum. In the plane the Si has r²SCAN's lattice constant (a = 5.444 Å). The film is one small, fully bonded network of about 2.4 g/cm³, which stands in for the glass. The channel's atoms with one, two and three bonds to O or N number 4, 4 and 1 at interface 1, and 4, 5 and 3 at interface 2. The cell is one of 48 networks that were annealed by switching bonds under a model of springs, with six H atoms on chosen sorts of site. The learned potential PET-MAD relaxed the lowest, and r²SCAN chose among eight for a low energy, a clean gap, a small field in the channel and a usual density. The cell was aged until 47 anneals and pushes with PET-MAD proposed nothing that r²SCAN put 0.01 eV lower. r²SCAN then relaxed its atoms and its period. A real interface has many local structures, and this is only one.", "method": "Plane-wave PAW DFT in our DFT code, with waves that fade out about a cutoff of 510 eV and end at 561, the one k-point (¼, ¼, ¼) and 0.01 eV of Gaussian smearing. A model of springs sketched routes for this step, with its possible partners and the sides from which they meet. A learned potential followed those, and proposed 2 routes. The meta-GGA r²SCAN took a single point at each one's top, and relaxed the ends of each, with all atoms free in a fixed lattice. It ran a climbing-image nudged elastic band of five inner images on 2 of them, and the one with about the lowest top is given, with a preference for the named bonds and for low ends. The screened hybrid HSE06 then relaxed that route's ends and band again. The values in the double range-separated hybrid HISS and the long-range corrected hybrid LC-ωPBE are single points on HSE06's structures. The values in r²SCAN+rVV10 and the GGA RPBE are single points on r²SCAN's structures. The periodic images of each stage's fitted dipole are removed by this study's own model of layered dielectrics. Every functional's start, top and end were solved with a search for lower electronic states. This is one step at one site of one model, and another mechanism can be lower. The energies have no vibrations, tunnelling or temperature.", "known_errors": "Against 10 measured activation energies of H₂'s reaction with dangling bonds and of the H's loss, with zero-point terms, HSE06 was 0.35 eV off on average (16% of their size). That missed our marks, but beat predicting no change between like cases. The others' mean misses were: HISS 0.36 eV (17%), r²SCAN 0.39 eV (18%). At the Si and Ge of a channel, its barriers counted from H₂ in the gas were on average 0.33 eV too low (21%), and its energies to free an H atom 0.48 eV too high (18%). Some of the measured barriers count from H₂ dissolved in the oxide, which could move that first error by 0.1 eV (6%) either way. Those are all in Si, SiGe, SiC or SiO₂, and no other material's, passivant's or step's energy was checked. In 162 cases drawn at random, a wider search from another seed found a top over 0.1 eV lower in r²SCAN for 11, by up to 1.05 eV (65% of its barrier). In 124 cases, VASP's r²SCAN barrier on the same structures differed by 0.01 eV on average (0.9%). A site alone was relaxed once from the clean stack's structure, with no search for lower forms. ", "notes": ["In HSE06 and r²SCAN the H that is given off ends bonded to Si100, and not as a free atom.", "In r²SCAN another route's start, with the reactants placed otherwise, lies 0.23 eV under this one's, so the barrier from there is that much higher."], "conventions": "The reaction energy is the end's less the start's. Each is this route's own local minimum, with the reactants or the products side by side, and their lowest form can lie well under it. Atoms keep their numbers in the clean stack, but for added ones and the site's own H, which follow those, and z runs across the layers. Each near atom is given in one periodic image, so a bond may cross the cell's edge. An IAO charge is an atom's charge in our DFT code's intrinsic atomic orbitals.", "bonds_in_HSE06": {"broken": ["H237–H238"], "formed": ["Si100–H238", "Si112–H237"]}, "barrier_eV": {"HSE06": 0.23, "HISS": 0.36, "LC-ωPBE": 0.52, "r²SCAN": 0.15, "r²SCAN+rVV10": 0.15, "RPBE": 0.12}, "reverse_barrier_eV": {"HSE06": 0.35, "HISS": 0.42, "LC-ωPBE": 0.56, "r²SCAN": 0.3, "r²SCAN+rVV10": 0.3, "RPBE": 0.27}, "reaction_energy_eV": {"HSE06": -0.12, "HISS": -0.07, "LC-ωPBE": -0.04, "r²SCAN": -0.16, "r²SCAN+rVV10": -0.14, "RPBE": -0.15}, "eV over the neutral dangling bond alone and H₂ in the gas": {"start": {"HSE06": 0.74, "HISS": 0.75, "LC-ωPBE": 0.77, "r²SCAN": 0.71, "r²SCAN+rVV10": 0.61, "RPBE": 0.97}, "top": {"HSE06": 0.97, "HISS": 1.1, "LC-ωPBE": 1.29, "r²SCAN": 0.86, "r²SCAN+rVV10": 0.77, "RPBE": 1.09}, "end": {"HSE06": 0.62, "HISS": 0.68, "LC-ωPBE": 0.74, "r²SCAN": 0.55, "r²SCAN+rVV10": 0.47, "RPBE": 0.83}}, "eV over the neutral passivated site alone and a free H atom": {"start": {"HSE06": -0.59, "HISS": -0.55, "LC-ωPBE": -0.46, "r²SCAN": -0.76, "r²SCAN+rVV10": -0.82, "RPBE": -0.58}, "top": {"HSE06": -0.37, "HISS": -0.19, "LC-ωPBE": 0.06, "r²SCAN": -0.61, "r²SCAN+rVV10": -0.67, "RPBE": -0.46}, "end": {"HSE06": -0.71, "HISS": -0.62, "LC-ωPBE": -0.49, "r²SCAN": -0.91, "r²SCAN+rVV10": -0.97, "RPBE": -0.72}}, "reaction_energy_between_the_separated_parts_eV": {"HSE06": 1.34, "HISS": 1.3, "LC-ωPBE": 1.23, "r²SCAN": 1.47, "r²SCAN+rVV10": 1.44, "RPBE": 1.55}, "agreement_of_the_functionals": {"spread_of_the_barrier": "0.40 eV, or 174% of HSE06's barrier", "all_give_the_reaction_energy_one_sign": true}, "paths": {"HSE06": {"distance_along_it_angstrom": [0.0, 0.44, 0.75, 1.18, 1.59, 2.32, 2.43], "uncorrected_energy_eV": [0.0, 0.0, 0.05, 0.23, 0.03, -0.12, -0.12], "lengths_angstrom": {"Si100–H238": [2.3, 2.3, 2.13, 1.8, 1.55, 1.54, 1.54], "Si112–H237": [2.2, 2.15, 2.02, 1.66, 1.5, 1.5, 1.5], "H237–H238": [0.76, 0.76, 0.78, 0.99, 1.51, 2.17, 2.21]}}, "r²SCAN": {"distance_along_it_angstrom": [0.0, 0.29, 0.61, 0.84, 1.22, 1.71, 2.13], "uncorrected_energy_eV": [0.0, 0.01, 0.09, 0.15, 0.01, -0.13, -0.16], "lengths_angstrom": {"Si100–H238": [2.26, 2.2, 1.99, 1.79, 1.56, 1.54, 1.54], "Si112–H237": [2.14, 2.05, 1.86, 1.67, 1.51, 1.49, 1.5], "H237–H238": [0.76, 0.77, 0.83, 0.99, 1.47, 1.94, 2.28]}}}, "hydrogen's_vibrations_in_r²SCAN": {"moving_atoms_with_all_others_held": ["H237", "H238"], "harmonic_modes_per_cm": {"start": [241, 397, 467, 581, 719, 3817], "top": ["320i", 503, 791, 858, 874, 1372], "end": [373, 538, 616, 686, 1819, 2113], "H₂ in the gas": [4437]}, "zero_point_energy_to_add_eV": {"barrier": {"H": -0.113, "D": -0.08}, "top_over_H₂_in_the_gas": {"H": 0.0, "D": 0.0}, "reverse_barrier": {"H": -0.108, "D": -0.077}, "reaction_energy": {"H": -0.005, "D": -0.003}}}, "rates": {"about": "Estimates as (kT/h) exp(−barrier/kT), with any zero-point term above, and with no entropy or tunnelling. They are for atoms that already lie as at that end, so the supply of a reactant isn't in them. A barrier under 0.15 eV has none, nor has a path with no top between its ends, or an end that is held or that lies over a dip. The isotope ratio is from the harmonic partition functions of the modes above. An error of 0.1 eV is a factor of 18 at 125 °C, and of 6 at 400 °C.", "forward at 125 °C": {"log10_per_second": {"HISS": 9.8, "LC-ωPBE": 7.8}, "spread_in_decades": 2.0, "rate_over_that_with_D_for_every_moving_H": 3.9}, "forward at 400 °C": {"log10_per_second": {"HISS": 11.3, "LC-ωPBE": 10.1}, "spread_in_decades": 1.2, "rate_over_that_with_D_for_every_moving_H": 2.5}, "reverse at 125 °C": {"log10_per_second": {"HSE06": 9.9, "HISS": 9.0, "LC-ωPBE": 7.2, "r²SCAN": 10.5, "r²SCAN+rVV10": 10.5, "RPBE": 10.9}, "spread_in_decades": 3.7, "rate_over_that_with_D_for_every_moving_H": 3.0}, "reverse at 400 °C": {"log10_per_second": {"HSE06": 11.3, "HISS": 10.8, "LC-ωPBE": 9.8, "r²SCAN": 11.7, "r²SCAN+rVV10": 11.7, "RPBE": 11.9}, "spread_in_decades": 2.1, "rate_over_that_with_D_for_every_moving_H": 2.0}}, "electrons_in_HSE06": {"gap of Si, eV": 1.13, "start": {"iao_charges": {"H237": 0.0, "H238": 0.01, "Si112": -0.12}, "hirshfeld_spins": {"Si112": 0.52}, "localised orbitals over the valence edge of Si": [{"eV": -0.14, "spin": "up", "filling": 1.0, "largest_shares": {"Si112": 0.34, "H237": 0.05}}, {"eV": 1.31, "spin": "down", "filling": 0.0, "largest_shares": {"Si112": 0.27, "H237": 0.06}}]}, "top": {"iao_charges": {"H237": -0.03, "H238": -0.02, "Si112": -0.07}, "hirshfeld_spins": {"Si112": 0.22, "H238": 0.12, "Si109": 0.09, "Si92": 0.09}, "localised orbitals over the valence edge of Si": [{"eV": 0.38, "spin": "up", "filling": 1.0, "largest_shares": {"Si112": 0.14, "H238": 0.12, "Si92": 0.09, "Si109": 0.08}}, {"eV": 1.22, "spin": "down", "filling": 0.0, "largest_shares": {"Si112": 0.12, "H238": 0.12, "Si109": 0.07, "Si92": 0.07}}]}, "end": {"iao_charges": {"H237": -0.09, "H238": -0.07, "Si112": -0.01}, "hirshfeld_spins": {"Si92": 0.19, "H238": 0.13, "Si109": 0.12, "Si100": 0.1}, "localised orbitals over the valence edge of Si": [{"eV": 0.07, "spin": "up", "filling": 1.0, "largest_shares": {"Si92": 0.16, "H238": 0.12, "Si109": 0.09, "Si100": 0.08}}, {"eV": 0.95, "spin": "down", "filling": 0.0, "largest_shares": {"Si92": 0.17, "H238": 0.13, "Si109": 0.1, "Si100": 0.08}}]}}, "ends_in_HSE06": {"start": [{"atom": "H237", "bonds_angstrom": {"H238": 0.757}}, {"atom": "H238", "bonds_angstrom": {"H237": 0.757}}, {"atom": "Si112", "bonds_angstrom": {"Si103": 2.308, "Si104": 2.318, "Si118": 2.35}, "bond_angles_degrees": [115.1, 118.1, 122.9]}], "end": [{"atom": "H237", "bonds_angstrom": {"Si112": 1.498}}, {"atom": "H238", "bonds_angstrom": {"Si100": 1.541}}, {"atom": "Si112", "bonds_angstrom": {"H237": 1.498, "Si103": 2.321, "Si104": 2.338, "Si118": 2.348}, "bond_angles_degrees": [95.3, 95.5, 101.8, 114.9, 118.2, 121.7]}]}, "near_atoms_in_HSE06_angstrom": {"start": {"H238": [-0.19, -0.2, 0.45], "H237": [0.38, -0.7, 0.38], "Si100": [-0.9, 1.32, -1.12], "Si109": [1.07, 2.07, 0.14], "O222": [1.34, 1.36, 1.61], "Si112": [1.13, -2.75, 0.12], "Si93": [-0.8, -0.62, -2.46], "O213": [-2.0, -1.25, 1.65], "Si103": [-0.82, -2.59, -1.1], "N134": [0.4, -0.88, 3.0], "Si180": [1.28, 0.68, 3.09], "Si115": [-3.13, 1.52, -0.18], "Si117": [-2.52, -2.4, 0.57], "Si105": [2.97, 1.49, -1.18], "Si157": [-1.32, -1.05, 3.13], "Si118": [1.21, -2.43, 2.45], "Si97": [3.01, -0.51, -2.47], "O199": [-3.89, 0.41, 0.84], "Si104": [3.08, -2.42, -1.09], "N136": [-2.9, 3.08, 0.5], "N139": [2.92, -2.46, 2.69], "N129": [0.56, -3.93, 3.18], "Si91": [-0.82, -4.46, -2.54], "O224": [0.74, 5.46, 1.35], "Si94": [3.08, -4.41, -2.4]}, "top, those over 0.1 Å from the start": {"H238": [0.0, 0.0, 0.0], "H237": [0.67, -0.71, 0.17], "Si100": [-0.87, 1.21, -1.02], "Si112": [1.08, -2.32, 0.12]}, "end, those over 0.1 Å from the start": {"H238": [-0.79, 0.33, 0.36], "H237": [1.17, -0.67, 0.1], "Si100": [-0.92, 1.15, -0.94], "Si112": [1.11, -2.17, 0.1]}}, "other_routes_in_r²SCAN": ["Its top lies 0.07 eV over the given one's."], "run_times": ["r²SCAN relaxation in our DFT code (236 atoms): 60 s on 16 vCPUs (AMD EPYC).", "r²SCAN single point with a search for lower states in our DFT code, 5 runs (235 to 237 atoms): 93 to 379 s each on 16 vCPUs (AMD EPYC, Intel Xeon).", "sketches of the reaction's routes from a model of springs: 5 s on 2 vCPUs (AMD EPYC).", "searches for saddles and their ends with a learned potential, and not DFT (237 atoms): 24 s on one shared H100.", "r²SCAN single point in our DFT code, 2 runs (237 atoms): 50 to 95 s each on 16 vCPUs (AMD EPYC, Intel Xeon).", "r²SCAN relaxation of a reaction's end in our DFT code, 5 runs (235 to 237 atoms): 106 to 301 s each on 16 vCPUs (AMD EPYC, Intel Xeon).", "r²SCAN elastic band in our DFT code, 2 runs (237 atoms): 1,850 to 2,562 s each on 16 vCPUs (Intel Xeon).", "HSE06 relaxation in our DFT code (236 atoms): 245 s on 16 vCPUs (AMD EPYC).", "HSE06 single point with a search for lower states in our DFT code, 5 runs (235 to 237 atoms): 29 to 46 s each on one H200.", "HSE06 relaxation of a reaction's end in our DFT code, 3 runs (235 to 237 atoms): 18 to 22 s each on one H200.", "HSE06 elastic band in our DFT code (237 atoms): 167 s on one H200.", "HISS single point with a search for lower states in our DFT code, 5 runs (235 to 237 atoms): 41 to 56 s each on one H200.", "RPBE single point with a search for lower states in our DFT code, 5 runs (235 to 237 atoms): 75 to 142 s each on 16 vCPUs (AMD EPYC, Intel Xeon).", "r²SCAN+rVV10 single point with a search for lower states in our DFT code, 5 runs (235 to 237 atoms): 136 to 316 s each on 16 vCPUs (AMD EPYC, Intel Xeon).", "LC-ωPBE single point with a search for lower states in our DFT code, 4 runs (235 to 237 atoms): 61 to 71 s each on one H200.", "LC-ωPBE single point with a search for lower states in our DFT code (236 atoms): 68 s on one H100.", "r²SCAN displacements of hydrogen in our DFT code, 3 runs (237 atoms): 581 to 765 s each on 16 vCPUs (AMD EPYC, Intel Xeon)."]}